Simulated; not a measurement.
{"step": "Mo(PhEt)* → Mo(cyclo[C(CHCH3)CHCHCHCHCH])* + H*", "abbreviations": {"PhEt": "ethylbenzene, C8H10"}, "face": "Mo(110)", "about": "Part of a network of reactions for the thermal atomic layer deposition of Mo on itself. The slab was cut from the crystal at rev-vdW-DF2's lattice (a = 3.149 Å), and is 6.7 Å thick, with its lowest 50% of atoms held. In rev-vdW-DF2's tests of this slab with Cl, CO and an adatom, a finer k-mesh than the energies' moved an energy of adsorption by up to 0.03 eV (1.5%), a wider cell (where the site was the same) by 0.02 eV (0.8%), and more held layers by 0.02 eV (0.9%), where the percentages are of those energies' mean size. ", "method": "Plane-wave PAW DFT in our DFT code. rev-vdW-DF2 made the structures and vibrations, from starts that learned potentials proposed, and r²SCAN+rVV10, optB88-vdW and RPBE are single points on those structures. optB88-vdW is close kin to rev-vdW-DF2, so their agreement shows little, and RPBE has no dispersion, so it binds large fragments too weakly. A star marks what is adsorbed. Each fragment is alone in its cell on a clean face, where a film that grows is crowded and rough. Energies are electronic, with no zero-point energy unless they say so. The slab is Mo64, with its lowest 32 atoms held, in a cell of 1.12 nm² by 25 Å, with a dipole correction. Its k-mesh is 2×2 shifted for structures and 3×3 for energies, which are extrapolated from a Gaussian smearing of 0.2 eV. Each energy had a search for lower electronic states. rev-vdW-DF2's also tested for a magnet, and the other methods have spin only where it found one. Wavenumbers are with the slab held still, so by the reduced mass the stretch of a bond to one of its atoms is too low, by up to about half where that atom is much the lighter. Reactants and products are each at their lowest found, and apart, from runs that aren't among those timed here. Atoms count as bonded within 1.22 times the sum of their covalent radii plus 0.1 Å, and hollows of different stacking aren't told apart.", "search": "The learned potential PET-MAD began 18 scans and 40 guesses with the bonds half made, and refined the lowest, which it also tried at 24 other places. Another learned potential climbed from 32 copies of the lowest tops. DFT tried 3 of the lowest paths, and a lower one may exist. Moves between sites and conformers are taken to be faster than the step. One calculator jumped between all these structures, which is the likely cause of any warning on its trajectory's energy.", "known_errors": ["Against 15 barriers of small molecules on Ru, Rh, Ir and NiAl, derived from measurements (three are those of functionals that match molecular beams, one of them RPBE), the mean absolute error was 0.41 eV (46% of the mean size) in rev-vdW-DF2, 0.50 (55%) in r²SCAN+rVV10, 0.35 (39%) in optB88-vdW and 0.16 (18%) in RPBE. On average rev-vdW-DF2 put the 7 from the gas 0.56 eV (77%) too low, the 5 splittings on the surface 0.29 eV (31%) too low and the 3 recombinations 0.28 eV (22%) too high. In rev-vdW-DF2, 29 differences between them of over 0.2 eV (0.87 on average) were 58% off, and 86% had the right sign. So rev-vdW-DF2 missed our pass mark (0.2 eV and 25%, with differences under 50% off and 85% right in sign). RPBE met it. Trends between faces are barely tested. No measured case had a halogen, a precursor or a large ligand, or was on Mo or a silicide.", "In all 26 whole reactions that were checked against tabulated enthalpies (of metal halides, carbonyls and RuO₄), all four methods put the way from the gaseous precursor to the film too far uphill, by a mean 1.6 to 1.9 eV a molecule (47% to 57% of the mean size). Their spread doesn't show this error, and how it's shared among the steps is unknown.", "A random 162 steps were searched again on PET-MAD alone, about three times as hard and from another seed. In rev-vdW-DF2 its top was over 0.1 eV lower (about 14% of a typical barrier) in 24, and that much higher in 11. Only 10 of the lower ones were converged saddles that lead to the products, and those were at most 0.5 eV lower.", "As a test of the program alone, VASP made r²SCAN+rVV10 single points on the same structures for 1099 steps of smaller fragments without spin. Its barriers differed from our DFT code's by a mean 0.004 eV (0.6% of their mean size), and by at most 0.03."], "outcome": "The top is a saddle that was converged on DFT's forces, with a negative curvature along its mode. DFT relaxations from its two sides gave the structures before and after it. Those could stop at 0.05 eV/Å, so either may be a shelf and no true minimum.", "top_above_the_reactants_eV": {"rev-vdW-DF2": 0.46, "r²SCAN+rVV10": 0.41, "optB88-vdW": 0.55, "RPBE": 0.72, "range": "0.31 eV, 58% of their mean size (0.14 eV without RPBE)"}, "reaction_energy_eV": {"rev-vdW-DF2": -0.53, "r²SCAN+rVV10": -0.67, "optB88-vdW": -0.4, "RPBE": -0.12, "range": "0.55 eV, 128% of their mean size (0.27 eV without RPBE)", "signs": "agree"}, "rates": {"about": "By transition-state theory, at kT/h over the highest in free energy of the top and the two sides, with no tunnelling, diffusion or count of equivalent paths. Where two fragments meet, a constant is per site, and is to be multiplied by both coverages. The adsorbate's atoms vibrate harmonically on a rigid slab, with imaginary modes and those under 50 cm⁻¹ raised to that, which understates the entropy of what is loosely bound.", "°C": [200, 300, 400], "forward": {"rev-vdW-DF2_zero_point_change_to_the_top_eV": -0.15, "rev-vdW-DF2_prefactor_over_the_top_at_300_°C_per_s": "2.3e+12", "log10_rate_constant_per_s": {"rev-vdW-DF2": [9.0, 9.6, 10.1], "r²SCAN+rVV10": [9.6, 10.1, 10.5], "optB88-vdW": [8.1, 8.9, 9.4], "RPBE": [6.2, 7.3, 8.1], "range": [3.4, 2.8, 2.4], "range_without_RPBE": [1.5, 1.2, 1.1]}}, "backward": {"rev-vdW-DF2_zero_point_change_to_the_top_eV": 0.01, "rev-vdW-DF2_prefactor_over_the_top_at_300_°C_per_s": "1.8e+13", "log10_rate_constant_per_s": {"rev-vdW-DF2": [2.5, 4.4, 5.8], "r²SCAN+rVV10": [1.6, 3.7, 5.1], "optB88-vdW": [2.9, 4.8, 6.1], "RPBE": [4.2, 5.8, 7.0], "range": [2.6, 2.1, 1.9], "range_without_RPBE": [1.3, 1.1, 1.0]}}}, "in_rev-vdW-DF2": {"apart": {"Mo(PhEt)*": "Mo to 4 Mo; C to 1 Mo (×3); C to 3 Mo; C to 2 Mo (×2)", "Mo(cyclo[C(CHCH3)CHCHCHCHCH])*": "Mo to 4 Mo; C to 1 Mo (×4); H to 1 Mo; C to 2 Mo (×4)", "H*": "H to 3 Mo"}, "along_the_path": {"before": {"eV_against_the_top_on_the_structures_mesh": -0.43, "parting_C6–H8_Å": 1.1, "bonded": "Mo to 4 Mo; C to 1 Mo (×3); C to 3 Mo; C to 2 Mo (×2)"}, "top": {"eV_against_the_top_on_the_structures_mesh": 0.0, "parting_C6–H8_Å": 1.44, "bonded": "Mo to 4 Mo; C to 1 Mo (×4); H to 2 Mo; C to 2 Mo (×3)"}, "after": {"eV_against_the_top_on_the_structures_mesh": -0.23, "parting_C6–H8_Å": 2.17, "bonded": "Mo to 4 Mo; C to 1 Mo (×4); H to 3 Mo; C to 2 Mo (×3)"}}, "at_the_top": {"bonds_to_the_slab_Å": {"Mo1–Mo(s)": [2.39, 2.4, 2.76, 2.92], "C6–Mo(s)": [2.59], "H8–Mo(s)": [2.01, 2.04], "C9–Mo(s)": [2.22], "C10–Mo(s)": [2.49, 2.53], "C12–Mo(s)": [2.19], "C14–Mo(s)": [2.46, 2.64], "C16–Mo(s)": [2.21], "C18–Mo(s)": [2.53, 2.6]}, "own_bonds_Å": {"C2–C6": 1.52, "C6–C9": 1.45, "C9–C10": 1.47, "C10–C12": 1.45, "C12–C14": 1.44, "Mo1–C16": 2.44, "C14–C16": 1.48, "Mo1–H17": 2.12, "C9–C18": 1.44, "C16–C18": 1.47}, "bader_charge_e": -1.31, "bader_charges_e": {"Mo1": 0.03, "C2": 0.03, "C6": -0.08, "C9": -0.14, "C10": -0.25, "C12": -0.18, "C14": -0.2, "C16": -0.26, "C18": -0.18}, "work_function_eV": {"clean": 4.84, "with_it": 3.72}, "d_band_centre_of_the_bonded_atoms_when_clean_eV": -0.21, "largest_move_of_a_slab_atom_Å": 0.18, "wavenumbers_cm-1": "654i 87 92 111 127 164 189 198 225 237 250 263 284 338 427 497 520 548 559 627 666 713 817 829 846 848 876 934 937 976 987 1024 1042 1058 1085 1098 1159 1221 1242 1253 1276 1320 1325 1357 1366 1408 1429 1441 2544 2799 2927 2945 2965 2994 3011 3060 3071", "structure_Å": "Mo1 0.00 0.00 1.86; C2 5.94 -0.01 3.41; H3 6.99 0.33 3.35; H4 5.30 0.85 3.18; H5 5.73 -0.34 4.44; C6 5.72 -1.18 2.46; H7 6.51 -1.94 2.51; H8 6.01 -0.40 1.28; C9 4.39 -1.75 2.32; C10 4.23 -3.18 2.03; H11 5.11 -3.82 2.28; C12 2.93 -3.80 2.29; H13 2.87 -4.79 2.74; C14 1.77 -2.95 2.20; H15 0.81 -3.39 2.51; C16 1.87 -1.49 2.37; H17 1.23 -1.08 3.21; C18 3.22 -0.92 2.32; H19 3.32 0.11 2.70; Mo(s) -0.94 -1.25 0.05; Mo(s) -1.85 1.34 0.05; Mo(s) 1.79 -1.26 0.17; Mo(s) 0.88 1.32 0.05; Mo(s) 4.51 -1.22 0.17; Mo(s) 7.29 -1.28 0.01; Mo(s) 2.72 -3.83 0.11; Mo(s) 5.48 -3.91 0.00"}}, "doubts": ["Some of these results are doubtful; see the notes after them."], "notes_on_the_results": {"doubts": ["Mo(PhEt)* has a ring that lies on the slab, and holds its Mo by only one carbon, so it's well on the way to splitting.", "Mo(cyclo[C(CHCH3)CHCHCHCHCH])* has a ring that lies on the slab, and holds its Mo by only one carbon, so it's well on the way to splitting."]}, "run_times": ["a search for a fragment's poses with the learned potential PET-MAD (83 atoms): 243 s on 16 vCPUs (AMD EPYC).", "a search for a step's saddles with the learned potential PET-MAD (83 atoms): 781 s on 16 vCPUs (AMD EPYC).", "rev-vdW-DF2 search for a saddle and its ends in our DFT code, with the learned potential PET-MAD choosing the steps (83 atoms): 793 s on 16 vCPUs (AMD EPYC).", "rev-vdW-DF2 relaxation of a slab in our DFT code (64 atoms): 29 s on 16 vCPUs (AMD EPYC).", "rev-vdW-DF2 single point on a slab in our DFT code, with a search for lower electronic states, 3 runs (64 to 83 atoms): 20 to 281 s each on 16 vCPUs (AMD EPYC).", "r²SCAN+rVV10 single point on a slab in our DFT code, with a search for lower electronic states, 2 runs (64 to 83 atoms): 148 to 166 s each on 16 vCPUs (AMD EPYC).", "optB88-vdW single point on a slab in our DFT code, with a search for lower electronic states, 2 runs (64 to 83 atoms): 41 to 52 s each on 16 vCPUs (AMD EPYC).", "RPBE single point on a slab in our DFT code, with a search for lower electronic states, 2 runs (64 to 83 atoms): 44 to 45 s each on 16 vCPUs (AMD EPYC).", "searches for saddles and their ends with a learned potential, and not DFT (83 atoms): 20 s on one shared H100.", "rev-vdW-DF2 force constants of an adsorbate by finite differences in our DFT code, 4 runs (83 atoms): 351 to 578 s each on 16 vCPUs (AMD EPYC)."]}